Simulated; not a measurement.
{"formula": "ScMg3Pd2", "space_group": "Fd-3m", "property": "optical response and colour of a metal", "method": {"name": "r²SCAN", "program": "dft", "known_error": "In our tests on 21 metals, its reflectance near 633 nm missed the measured one by 4 percentage points in the median, but by 19 to 28 in copper, TiN and AuAl₂, and in an earlier test by 38 in VN."}, "notes": ["The spectrum is that of independent particles, without local fields or spin–orbit coupling. The free electrons' damping isn't calculated, but taken as 0.1 eV. The transitions between bands are smeared by 0.1 eV, and their lifetimes, which would smooth peaks and dips, are left out.", "A reflectance is a flat surface's at normal incidence, and the colour is that of its mirror reflection in daylight. They and ε are means over polarisations. The film is free-standing and has that mean ε, and the sunlight is AM1.5G. The sphere is far smaller than the wavelength, and a value for a range is a mean over photon energy.", "The lowest plasmon is taken as the first energy at which ε₁ rises through zero with an ε₂ under 2, or under 5 if that zero is sharp. The strongest peak of energy loss can lie far higher. Over 8 eV ε₁ often grazes zero, so the plasmon can be many eV wide, and another zero could have counted. Its energy hasn't been tested against measurement."], "caution": "The crystal's structure or ground state is in some doubt; see the notes after the results.", "structure": {"origin_choice": 2, "cell": {"a": 12.214}, "sites": [["Sc", "16c", 0, 0, 0], ["Mg", "48f", 0.436, 0.125, 0.125], ["Pd", "32e", 0.2162, 0.2162, 0.2162]], "relaxed_in": "r²SCAN", "starting_structure": "a guess, made by putting other elements into another crystal's structure, and relaxing or resizing it with learned potentials"}, "values": {"unscreened_plasma_energy_of_free_electrons_eV": 3.58, "lowest_plasmon_eV": 11.53, "interband_onset_eV": null, "reflectance_percent": {"450 nm": 58, "550 nm": 62, "633 nm": 61, "650 nm": 61}, "permittivity_at_633_nm": {"ε1": -7.2, "ε2": 20}, "interband_ε2": {"0.5 eV": 80, "0.75 eV": 35, "1 eV": 29, "1.25 eV": 28, "1.5 eV": 26, "2 eV": 19, "3 eV": 11, "5 eV": 5.5}, "plasmonic_quality_−ε1/ε2_at_633_nm": 0.36, "colour_CIELAB": {"L*": 83, "a*": -1, "b*": 3, "C*": 3}, "sunlight_absorbed_by_an_opaque_piece_percent": 35, "daylight_through_a_10_nm_film_percent": 24, "absorption_of_a_small_sphere_in_water_um2_per_um3": {"400 to 700 nm": 18, "700 to 1350 nm": 5.2}, "mean_interband_ε2_from_800_to_2500_nm": 34}, "ground_state": {"method": "r²SCAN", "program": "dft", "energy_above_hull_meV_per_atom": 0, "magnetic_order": "none"}, "notes_on_the_results": {"notes": ["With the transitions between bands, the lowest plasmon lies at 11.53 eV, where the mean ε₁ rises through zero and ε₂, with the free electrons' part, is 0.89.", "Up to 8 eV, the mean ε₂ of the transitions between bands has a local peak of 5.9 at 4.6 eV. It is already over 1 at 0.3 eV, the lowest energy that is looked at, so no onset is given. A clear window, in which it stays under 1 just above the plasmon, is looked for only where the plasmon lies under 5 eV.", "Between 0.5 and 5 eV, a small sphere of it in water absorbs with its most prominent peak at 3.93 eV, where its cross-section for each volume is 88 μm² per μm³ and ε is −3.1 + 4.8i. The sphere's plasmon needs ε₁ near −3.5 and a small ε₂.", "The remaining notes are on the crystal's structure and ground state.", "Learned potentials relaxed some other structures of this formula and put them higher, and DFT didn't calculate them, so one may still be lower."]}, "run_times": {"this_property": ["r²SCAN single point with independent-particle optics (24 atoms, 5×5×5 k-mesh, 348 bands, k·p interpolation between the k-points): 3.2 min on 4 vCPUs (Intel Xeon)."]}}